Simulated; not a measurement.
{"material": "amorphous Hf₆₁Al₂₄Ti₁₀La₅ oxide", "family": "amorphous high-κ oxides", "design": {"base": "Hf", "second": "Al", "second_percent": 24, "third": "Ti", "third_percent": 10, "fourth": "La", "fourth_percent": 5, "nitrogen": 0}, "nominal_atomic_percent": {"Al": 8.41, "Hf": 21.37, "La": 1.75, "O": 64.97, "Ti": 3.5}, "method": "One cell of this glass, which learned potentials quenched from the melt and DFT then relaxed. One cell's values scatter about the glass's. Springs kept the hot anions from pairing. So fast a quench leaves more disorder than a real glass has, and the composition may really crystallise or unmix. VASP then calculated the cells in r²SCAN+rVV10 at one k-point, without spin. A cell counts as relaxed if no force is over 0.15 eV/Å. A learned potential proposes how the ions follow a strain or a field, and directions in which it slides are pinned. That can leave one cell's modulus a fifth too high. The moduli are Voigt's averages, an upper bound. Neighbours are counted within 1.32 times the cation's usual distance to its three nearest anions, and their means are over the cations. The mean bond length averages each kind of bond's median. The formation energy is from the elements' crystals and molecules, whose runs had their own cutoff and k-meshes, with no correction. The electrons' responses are plain r²SCAN's. The spectrum is of independent electrons on a finer mesh, with the empty bands raised by HSE06's shift. Tauc's line is fitted where α is 30,000 to 200,000 per cm, and no gap is given where it ends well below the cells' lowest transitions. The index is at 633 nm, from ε∞ in a finite field, with that spectrum's dispersion.", "check_against_measurements": {"summary": "Against measurements on dense films and bulk glasses of oxides and oxynitrides, this method's mean error, and its root-mean-square error in a change, were: density 1% low and 5% (45 cases); Young's modulus 18% low and 21% (29 cases); index 1% high and 3% (34 cases); dielectric constant κ 3% low and 37% (76 cases); Tauc gap 13% low and 23% (31 cases, and 1 with no value). Over amorphous materials of all sorts, they were 1% high and 2% for 50 bond lengths, and 1% high and 13% for 53 coordination numbers. No formation energy or thermal conductivity was compared.", "properties": {"density": {"bar": "met", "least_change_taken_as_resolved": "12%"}, "Young's modulus": {"bar": "missed, with an error in a change of 21% (23% among films), against a bar of 11% and 64% for predicting no change", "least_change_taken_as_resolved": "26%"}, "refractive index": {"bar": "missed, with an error in a change of 4.1% among films, against a bar of 3.5% and 19% for predicting no change", "least_change_taken_as_resolved": "7%"}, "dielectric constant κ": {"bar": "missed, with an error in a change of 37% (45% among films), against a bar of 15% and 90% for predicting no change", "least_change_taken_as_resolved": "57%"}, "Tauc gap": {"bar": "missed, with an error in a change of 23%, against a bar of 9% and 39% for predicting no change", "least_change_taken_as_resolved": "26%"}, "mean bond length": {"bar": "missed, with an error in a change of 2.7% among films, against a bar of 2% and 22% for predicting no change", "least_change_taken_as_resolved": "4%"}, "mean coordination number": {"bar": "missed, with an error in a change of 13% (15% among films), against a bar of 10% and 69% for predicting no change", "least_change_taken_as_resolved": "17%"}}}, "atoms_in_the_cell": {"Al": 9, "Hf": 22, "La": 1, "O": 65, "Ti": 3}, "density_g_per_cm3": 7.475, "youngs_modulus_gpa": 149.724, "mean_coordination": 5.771, "mean_bond_length_angstrom": 2.037, "formation_energy_ev_per_atom": -3.574, "static_dielectric_constant": 16.217, "refractive_index": 2.015, "tauc_gap_ev": 4.351, "bulk_modulus_gpa": 119.681, "shear_modulus_gpa": 57.965, "electronic_dielectric_constant": 3.945, "hse06_gap_between_levels_at_gamma_ev": 4.414, "failures": [], "structure_from_the_learned_potential": {"cubic_cell_side_angstrom": 10.718, "positions_angstrom": {"Al": [[3.313, 0.125, 7.849], [7.512, 3.431, 6.365], [1.561, 9.374, 3.826], [10.277, 2.196, 10.682], [10.563, 3.555, 6.39], [2.639, 2.292, 5.552], [1.297, 10.419, 9.673], [1.991, 8.617, 6.813], [5.909, 3.86, 8.732]], "Hf": [[5.006, 5.02, 4.285], [6.384, 9.434, 9.085], [7.644, 0.513, 0.864], [9.126, 7.969, 10.087], [6.267, 7.495, 1.761], [6.493, 6.585, 7.161], [4.06, 9.766, 1.477], [0.575, 1.495, 2.642], [3.127, 2.349, 10.709], [10.277, 5.069, 1.979], [8.899, 4.438, 9.318], [7.48, 9.285, 4.149], [10.444, 0.467, 5.908], [5.78, 3.985, 0.968], [5.772, 0.894, 6.449], [1.563, 6.158, 4.337], [8.413, 5.794, 4.403], [0.896, 5.862, 7.983], [3.279, 5.914, 1.512], [0.942, 8.323, 1.156], [4.38, 8.638, 4.918], [4.195, 2.122, 3.212]], "La": [[8.161, 2.493, 3.385]], "O": [[5.651, 8.932, 3.097], [10.705, 0.925, 9.513], [3.677, 3.611, 4.843], [7.612, 4.811, 7.709], [6.178, 9.583, 5.634], [5.292, 6.854, 5.495], [6.988, 4.518, 10.131], [1.192, 9.901, 5.455], [4.997, 10.636, 8.339], [7.252, 1.902, 5.412], [5.028, 5.193, 7.897], [2.26, 1.733, 3.83], [3.726, 3.781, 1.542], [4.872, 3.059, 9.965], [9.952, 7.112, 1.067], [5.846, 10.037, 0.374], [9.368, 1.892, 7.047], [2.403, 4.863, 8.967], [7.335, 0.134, 7.806], [7.716, 7.466, 3.277], [2.49, 7.662, 5.344], [3.532, 6.211, 3.573], [10.432, 3.308, 2.9], [9.078, 4.001, 5.492], [3.625, 9.545, 6.476], [1.82, 9.856, 8.093], [8.115, 7.159, 5.917], [3.897, 1.143, 1.429], [8.273, 10.085, 10.018], [2.696, 1.006, 9.373], [4.509, 5.642, 10.574], [5.427, 7.71, 8.445], [4.296, 7.784, 1.281], [10.277, 6.024, 3.943], [9.165, 9.506, 5.258], [7.693, 10.631, 2.73], [0.76, 10.175, 2.447], [5.632, 5.68, 2.262], [10.455, 4.086, 8.063], [1.98, 6.853, 0.365], [0.984, 2.223, 6.11], [1.53, 5.222, 2.462], [3.265, 9.571, 3.39], [6.737, 4.783, 5.315], [1.031, 5.032, 6.074], [2.405, 9.684, 0.353], [5.743, 3.427, 3.158], [3.656, 1.487, 6.724], [9.857, 10.049, 7.587], [8.288, 4.84, 2.613], [9.87, 6.304, 9.148], [6.767, 2.231, 1.191], [0.224, 7.645, 6.923], [6.244, 2.696, 7.474], [1.238, 2.215, 0.777], [0.076, 9.09, 10.202], [1.19, 7.801, 3.133], [2.516, 7.194, 8.003], [4.98, 0.951, 4.477], [10.066, 4.037, 0.225], [7.996, 8.079, 8.222], [9.967, 1.098, 4.141], [7.278, 7.706, 0.098], [9.492, 1.325, 1.327], [8.659, 2.326, 9.633]], "Ti": [[3.761, 6.094, 8.947], [9.303, 8.438, 6.808], [8.952, 0.815, 8.481]]}}, "structure_relaxed_by_dft": {"cubic_cell_side_angstrom": 10.685, "positions_angstrom": {"Al": [[3.301, 0.123, 7.824], [7.507, 3.394, 6.345], [1.535, 9.325, 3.829], [10.244, 2.192, 10.653], [10.527, 3.525, 6.381], [2.634, 2.299, 5.541], [1.295, 10.399, 9.65], [1.986, 8.583, 6.796], [5.911, 3.841, 8.709]], "Hf": [[4.989, 5.029, 4.277], [6.361, 9.375, 9.064], [7.611, 0.507, 0.847], [9.104, 7.958, 10.052], [6.238, 7.494, 1.741], [6.494, 6.548, 7.125], [4.044, 9.76, 1.492], [0.569, 1.492, 2.634], [3.112, 2.377, 10.655], [10.251, 5.063, 1.971], [8.884, 4.43, 9.296], [7.462, 9.254, 4.131], [10.406, 0.469, 5.899], [5.782, 3.99, 0.977], [5.751, 0.87, 6.42], [1.56, 6.116, 4.328], [8.372, 5.764, 4.368], [0.908, 5.827, 7.98], [3.272, 5.912, 1.504], [0.928, 8.315, 1.163], [4.358, 8.615, 4.891], [4.171, 2.134, 3.193]], "La": [[8.131, 2.472, 3.361]], "O": [[5.622, 8.918, 3.089], [10.669, 0.931, 9.475], [3.646, 3.627, 4.824], [7.609, 4.788, 7.682], [6.163, 9.546, 5.622], [5.281, 6.838, 5.47], [6.981, 4.518, 10.102], [1.179, 9.864, 5.454], [4.978, 10.585, 8.334], [7.226, 1.871, 5.385], [5.026, 5.165, 7.863], [2.244, 1.738, 3.825], [3.717, 3.785, 1.527], [4.874, 3.06, 9.938], [9.9, 7.105, 1.067], [5.837, 10.003, 0.394], [9.326, 1.898, 7.025], [2.415, 4.832, 8.968], [7.311, 0.105, 7.776], [7.689, 7.449, 3.246], [2.473, 7.64, 5.32], [3.529, 6.227, 3.558], [10.391, 3.301, 2.894], [9.055, 3.985, 5.463], [3.615, 9.523, 6.455], [1.815, 9.815, 8.077], [8.085, 7.149, 5.864], [3.879, 1.156, 1.416], [8.258, 10.049, 9.973], [2.687, 1.014, 9.336], [4.526, 5.639, 10.541], [5.408, 7.665, 8.412], [4.268, 7.778, 1.269], [10.242, 5.994, 3.939], [9.142, 9.484, 5.241], [7.682, 10.601, 2.715], [0.727, 10.131, 2.457], [5.605, 5.687, 2.258], [10.437, 4.053, 8.056], [1.954, 6.83, 0.363], [0.988, 2.202, 6.111], [1.54, 5.182, 2.468], [3.226, 9.544, 3.374], [6.717, 4.768, 5.321], [1.035, 5.001, 6.072], [2.388, 9.673, 0.365], [5.723, 3.435, 3.158], [3.66, 1.487, 6.7], [9.823, 10.009, 7.572], [8.242, 4.838, 2.564], [9.855, 6.279, 9.131], [6.738, 2.222, 1.195], [0.229, 7.604, 6.903], [6.249, 2.668, 7.463], [1.233, 2.203, 0.774], [0.07, 9.08, 10.17], [1.174, 7.755, 3.121], [2.517, 7.161, 7.972], [4.954, 0.931, 4.439], [10.058, 4.024, 0.224], [7.973, 8.027, 8.181], [9.939, 1.095, 4.131], [7.236, 7.712, 0.064], [9.461, 1.32, 1.327], [8.618, 2.312, 9.622]], "Ti": [[3.78, 6.082, 8.916], [9.278, 8.404, 6.778], [8.904, 0.806, 8.469]]}}, "run_times": ["melt and quench on the learned potential PET-MAD-S 1.6 (with VASP's single points, to correct its pressure), 6 runs (97 to 100 atoms): 6,527 to 8,247 s each on 4 vCPUs (AMD EPYC).", "r²SCAN+rVV10 relaxation in VASP, 6 runs (97 to 100 atoms): 315 to 2,841 s each on 16 vCPUs (AMD EPYC, Intel Xeon).", "r²SCAN response to a field in VASP, 4 runs (97 to 100 atoms): 1,223 to 2,895 s each on 16 vCPUs (AMD EPYC, Intel Xeon).", "r²SCAN+rVV10 force constants in VASP, 4 runs (97 to 100 atoms): 712 to 1,027 s each on 16 vCPUs (AMD EPYC, Intel Xeon).", "r²SCAN+rVV10 elastic constants in VASP, 6 runs (97 to 100 atoms): 1,175 to 1,770 s each on 16 vCPUs (AMD EPYC, Intel Xeon).", "HSE06 levels in VASP, 4 runs (97 to 100 atoms): 216 to 404 s each on 16 vCPUs (AMD EPYC, Intel Xeon).", "r²SCAN optical spectrum in VASP, 4 runs (97 to 100 atoms): 518 to 1,348 s each on 16 vCPUs (AMD EPYC, Intel Xeon)."]}